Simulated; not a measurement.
{"subject": "Diffusion of one F adatom on Ag(100)", "series": ["Adatoms on Ag(100), in which the adatom changes", "F adatoms on metals' fcc (100) faces, in which the substrate's metal changes"], "substrate": "The cell has Ag₈₀ and one adatom, in 11.53 × 11.53 Å at 90°, and is 23.7 Å high. It was cut from the fcc crystal (a = 4.077 Å in r²SCAN+rVV10), with close-packed rows along x, and its lowest 32 atoms are held. The clean slab was relaxed in each semilocal method, also from one random shake, which found nothing lower by over 0.02 eV. No other reconstruction was tried, whatever the real face does.", "method": {"r²SCAN+rVV10": "Plane-wave PAW in the DFT code, with a cutoff of 570 eV (the middle of a smooth one), 3 × 3 k-points centred on Γ, Gaussian smearing of 0.15 eV extrapolated to zero, and a dipole correction. Sites and saddles were run without spin, unless a test of each found a lower magnetic state. Each site and saddle is converged to 0.03 eV/Å on DFT's own forces, and each saddle's DFT curvature along its path is negative or nearly zero, unless a doubt says otherwise. Forces had an SCF tolerance of 1e-6 eV an atom, which is looser than the default. Each energy had the default, and the program's search for lower electronic states.", "PBEsol": "Converged in the same way at its own lattice constant (-0.6%), with a cutoff of 510 eV. Its points began at r²SCAN+rVV10's, and it had no search of its own for other sites or paths.", "RPBE": "Converged in the same way at its own lattice constant (+3.3%), with a cutoff of 510 eV. Its points began at r²SCAN+rVV10's, and it had no search of its own for other sites or paths.", "search": "The learned potential PET-MAD-S v1.6.0, corrected to this case's 6 r²SCAN+rVV10 points, proposed the structures. From 4 unlike places it found 1 site and traced 1 path between sites. Exchange with the surface's atoms isn't covered. Every energy here is DFT's, but which sites a saddle joins, and the stability of each point in other directions, rest on that corrected potential.", "left_out": "The energies have no zero-point or thermal part, and no spin–orbit coupling. The cell is neutral, and the surface has no defects but those named."}, "known_errors": ["Against 87 measured barriers on flat faces, mostly of metals, r²SCAN+rVV10's median error is 26% (0.08 eV), more often too high than too low, which misses our mark of 20%. Between cases that share an adatom or a substrate and differ by over 0.1 eV, it has the right order in 169 of 186 pairs, with a mean error of 47% of the mean difference. The measurements have errors too, and those of different laboratories sometimes differ severalfold. On the 67 that all three have, the median errors are 25% in r²SCAN+rVV10, 26% in PBEsol and 19% in RPBE.", "Against 26 measured adsorption energies of metal atoms, nearly all on metals, r²SCAN+rVV10's median error is 26% (0.53 eV; always guessing the measured median gives 15%), and it binds too strongly in 21. That misses our mark of 10%.", "A harder search from other starts, begun on another potential, was made for 24 random cases of this sort. It changed none of 31 barriers by over 0.03 eV, and 2 more had a value in only one of the searches. Rearranged structures are only met by chance, and it met one over 0.1 eV below the usual search's lowest in 1 of those cases. In one its lowest site was 1.6 eV (20%) higher.", "In 15 random cases on flat metals, two more layers with a finer k-mesh and more vacuum changed barriers by a mean of 0.01 eV (2% of their mean size) and at most 0.03 eV, and adsorption energies by a mean of 0.04 eV (1% or less of their mean size) and at most 0.14 eV. In 1 case the larger cell gave no barrier. In one more the two cells' lowest sites were unlike structures, 2.8 eV apart.", "In 11 random cases on flat metals, a wider cell changed barriers by a mean of 0.01 eV (3% of their mean size) and at most 0.07 eV, and adsorption energies by a mean of 0.04 eV (1% of their mean size) and at most 0.11 eV. In one more the two cells' lowest sites were unlike structures, 1.1 eV apart."], "meanings": "An adsorption energy is from the clean slab and the free atom, and is negative where the atom binds. A barrier for hopping is the highest saddle on the lowest route that was found from the adatom's lowest site to a copy of it, less that site's energy. A structure counts as rearranged, and not as a site, if an atom of the slab has left its place, or if the adatom lies over 2 Å below where it would touch the slab from above (by covalent radii).", "energies_eV": {"barrier for hopping, in the easiest direction": {"r²SCAN+rVV10": 0.195, "PBEsol": 0.129, "RPBE": 0.07}, "adsorption energy": {"r²SCAN+rVV10": -3.899, "PBEsol": -3.981, "RPBE": -3.45}}, "agreement_between_methods": ["The barrier for hopping spans 0.125 eV among these 3 methods, or 95% of their mean size.", "The adsorption energy spans 0.531 eV among these 3 methods, or 14% of their mean size.", "They agree on the sign of each energy that more than one of them gives."], "rates_per_second": {"about": "At 25, 100, 250 and 400 °C, for crossing one copy of that saddle from the site that its barrier counts from, by transition-state theory with no tunnelling or recrossing. Every method takes r²SCAN+rVV10's prefactors, which treat the adatom alone, on a held slab, as a quantum harmonic oscillator. The prefactors haven't been checked against measurements, and an error of 0.1 eV in a barrier changes a rate 49-fold at 25 °C and 5.6-fold at 400 °C.", "hopping, in the easiest direction": {"prefactor": "1.6e12, 1.6e12, 1.7e12, 1.7e12 (from vibrations of 4.3, 4.3 and 6.7 THz at the site, and 7.6 and 9.4 THz across the saddle)", "note": "The barrier is under 3 kT from 25 °C in RPBE, and from 250 °C in PBEsol. The motion is then no longer by separate hops, and the rate is only a scale.", "r²SCAN+rVV10": "8.1e8, 3.8e9, 2.2e10, 5.9e10", "PBEsol": "1.1e10, 3.0e10, 9.6e10, 1.8e11", "RPBE": "1.1e11, 1.9e11, 3.6e11, 5.1e11", "fastest_over_slowest": "1.3e2, 49, 16, 8.6"}}, "routes_in_r²SCAN+rVV10": {"barrier for hopping, in the easiest direction": "Routes of this height span the whole plane. On the corrected potential one of them has 1 move, of 2.9 Å, and advances by (0.0, 2.9) Å."}, "sites_and_saddles_in_r²SCAN+rVV10": {"lowest site": {"place": "a fourfold hollow", "nearest_neighbours_A": "4 Ag at 2.41", "height_over_the_clean_slab's_outermost_atom_A": 1.22, "most_displaced_atom_of_the_slab": "Ag, by 0.07 Å", "adatom's_Bader_charge_e": -0.74, "adatom's_Hirshfeld_moment_muB": 0.0, "change_in_the_work_function_eV": 0.19, "atoms_around_the_adatom_A": "F 0.00 0.00 0.00; Ag -1.48 1.48 -1.19; Ag -1.48 -1.48 -1.19; Ag 1.48 1.48 -1.19; Ag 1.48 -1.49 -1.19; Ag 0.00 0.00 -3.24"}, "saddle of the hop": {"energy_over_the_lowest_site_eV": 0.195, "place": "a bridge", "nearest_neighbours_A": "2 Ag at 2.19", "height_over_the_clean_slab's_outermost_atom_A": 1.61, "most_displaced_atom_of_the_slab": "Ag, by 0.13 Å", "adatom's_Bader_charge_e": -0.73, "adatom's_Hirshfeld_moment_muB": 0.0, "change_in_the_work_function_eV": 0.38, "adatom's_rough_share_of_the_motion_along_the_path": 0.99, "atoms_around_the_adatom_A": "F 0.00 0.00 0.00; Ag 1.55 0.00 -1.54; Ag -1.55 0.00 -1.54; Ag -1.45 2.91 -1.62; Ag 1.45 2.91 -1.62; Ag -1.45 -2.92 -1.62; Ag 1.45 -2.92 -1.62; Ag 0.00 1.42 -3.59; Ag 0.00 -1.43 -3.58"}}, "clean_surface": {"work_function_eV": {"r²SCAN+rVV10": 4.29, "PBEsol": 4.39, "RPBE": 4.06}, "top_layer's_d_band_centre_from_the_Fermi_level_eV": {"r²SCAN+rVV10": {"Ag": -4.38}}}, "free_atom": {"moment_muB": {"r²SCAN+rVV10": 1.0, "PBEsol": 1.0, "RPBE": 1.0}}, "run_times": ["r²SCAN+rVV10 relaxation of a bulk metal in the DFT code (1 atoms): 8 s on 8 vCPUs (AMD EPYC).", "r²SCAN+rVV10 relaxation of a clean slab (80 atoms): 456 s on 16 vCPUs (AMD EPYC).", "search for sites and paths on the learned potential PET-MAD-S v1.6.0 (81 atoms): 83 s on 8 vCPUs (AMD EPYC).", "r²SCAN+rVV10 single points that steer the search in the DFT code (81 atoms): 19 s on one H100.", "search for sites and paths on the learned potential PET-MAD-S v1.6.0, corrected to the DFT points so far, 2 runs (81 atoms): 152 to 161 s each on 8 vCPUs (AMD EPYC).", "r²SCAN+rVV10 points that settle a minimum, and its search for lower states, in the DFT code (81 atoms): 46 s on one H100.", "r²SCAN+rVV10 points that settle a saddle, and its search for lower states, in the DFT code (81 atoms): 48 s on one H100.", "r²SCAN+rVV10 single point of a clean slab, with the search for lower states, in the DFT code (80 atoms): 40 s on one H100.", "r²SCAN+rVV10 states of a free atom in the DFT code (1 atoms): 36 s on 8 vCPUs (AMD EPYC).", "r²SCAN+rVV10 single points for the adatom's vibrations in the DFT code, 2 runs (81 atoms): 29 to 39 s each on one H100.", "PBEsol relaxation of a bulk metal in the DFT code (1 atoms): 8 s on 8 vCPUs (AMD EPYC).", "PBEsol relaxation of a clean slab, 2 runs (80 atoms): 26 to 237 s each on 16 vCPUs (AMD EPYC).", "PBEsol single point of a clean slab, with the search for lower states, in the DFT code (80 atoms): 27 s on one H100.", "PBEsol states of a free atom in the DFT code (1 atoms): 11 s on 8 vCPUs (AMD EPYC).", "PBEsol points that settle a minimum, and its search for lower states, in the DFT code (81 atoms): 41 s on one H100.", "PBEsol points that settle a saddle, and its search for lower states, in the DFT code (81 atoms): 37 s on one H100.", "RPBE relaxation of a bulk metal in the DFT code (1 atoms): 8 s on 8 vCPUs (AMD EPYC).", "RPBE relaxation of a clean slab, 2 runs (80 atoms): 24 to 261 s each on 16 vCPUs (AMD EPYC).", "RPBE single point of a clean slab, with the search for lower states, in the DFT code (80 atoms): 24 s on one H100.", "RPBE states of a free atom in the DFT code (1 atoms): 22 s on 8 vCPUs (AMD EPYC 9755).", "RPBE points that settle a minimum, and its search for lower states, in the DFT code (81 atoms): 32 s on one H100.", "RPBE points that settle a saddle, and its search for lower states, in the DFT code (81 atoms): 51 s on one H100."]}